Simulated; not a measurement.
{"formula": "BaCoO2Br", "space_group": "Cmcm", "property": "Bader charges", "method": {"name": "r²SCAN+U (U = 2.3 eV on Co), with Bader's analysis of the density", "program": "our DFT code", "known_error": "In our tests on over 100 crystals, our DFT code's and VASP's mean charges of an element differed by 0.01 e in the median, and by about 0.3 e at most, in perchlorates, where our DFT code's match a calculation with all the electrons."}, "notes": ["A Bader charge is not an oxidation state: in a salt it's usually smaller, and in an alloy it also counts how the atoms share the space.", "Our own script averages the atoms' charges, and gives any maximum of the density on a bond between two like atoms of a non-metal or metalloid to those atoms.", "The remaining notes are on the crystal's structure and ground state.", "In our tests on oxides, the gap in r²SCAN with a U missed measured ones by 0.5 eV on average, and was about as often too wide as too narrow.", "r²SCAN+U can choose the wrong magnetic order, or give one to a crystal that really has none."], "structure": {"cell": {"a": 5.84, "b": 13.941, "c": 5.414}, "sites": [["Ba", "4c", 0, 0.1199, 0.25], ["Co", "4c", 0, 0.492, 0.25], ["O", "8e", 0.2889, 0, 0], ["Br", "4c", 0, 0.7436, 0.25]], "relaxed_in": "r²SCAN+U (U = 2.3 eV on Co)", "starting_structure": "a calculated one from the Alexandria database"}, "values": {"mean_charges_e": {"Ba": 1.62, "Co": 1.46, "O": -1.14, "Br": -0.8}, "mean_basin_volumes_Å3": {"Ba": 25.7, "Co": 12.3, "O": 15.5, "Br": 41.1}}, "ground_state": {"method": "r²SCAN+U", "program": "our DFT code", "energy_above_hull_meV_per_atom": 15, "magnetic_order": "antiferromagnetic"}, "run_times": {"this_property": ["Our DFT code, r²SCAN+U single point with Bader charges (10 atoms, 200 k-points, spin-polarised): 2.0 min on 4 vCPUs (Intel Xeon)."]}}